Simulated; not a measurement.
{"formula": "Ra2EuMoO6", "space_group": "Fm-3m", "property": "band gap", "method": {"name": "HSE06, without phonons or spin–orbit coupling", "program": "dft", "known_error": "In our tests HSE06 and r²SCAN disagreed on which magnets are half-metals, as on Co₂MnSi and Co₂FeSi, and we have no test of one spin's gap against measurement."}, "notes": ["HSE06 exaggerates a metal's splitting of the spins, and can make a half-metal of one that really has no such gap, or no moments.", "The calculation keeps the crystal's symmetry, so it could miss a gap that needs orbitals or charges to order, or atoms to pair.", "Spin–orbit coupling, which is left out, can open a gap in a partly filled 4d or 5d shell.", "The remaining notes are on the crystal's structure and ground state.", "Nearly all the compounds of Ra from which the hull is built are copies of like elements' compounds, so a missing competing phase is likelier than usual.", "r²SCAN can make the volume of a compound of divalent Eu 5% too small. It also binds trivalent Eu too weakly, by about 0.6 eV for each Eu atom beyond its usual error, in our test against measurement.", "r²SCAN can choose the wrong magnetic order in a metal."], "caution": "Some of these results are doubtful; see the notes after them.", "structure": {"cell": {"a": 8.602}, "sites": [["Ra", "8c", 0.25, 0.25, 0.25], ["Eu", "4a", 0, 0, 0], ["Mo", "4b", 0.5, 0.5, 0.5], ["O", "24e", 0.2735, 0, 0]], "relaxed_in": "r²SCAN", "starting_structure": "a guess, made by putting other elements into another crystal's structure, with its cell estimated from like compounds, by learned potentials and a fit to DFT's volumes"}, "values": {"band_gap_eV": 0.0, "gap_of_one_spin_eV": 3.79}, "ground_state": {"method": "r²SCAN", "program": "dft", "energy_above_hull_meV_per_atom": 0, "band_gap_eV": 0.0, "band_gap_with_spin_orbit_eV": 0.0, "magnetic_order": "ferromagnetic"}, "notes_on_the_results": {"notes": ["It is a half-metal in HSE06: the minority spin has a gap of 3.79 eV, with the Fermi level about 3.3 eV above the gap's lower edge.", "HSE06's state is the lower of two that were found with the d or f orbitals filled differently, by 14 meV per atom.", "In r²SCAN it is a half-metal too.", "The remaining notes are on the crystal's structure and ground state.", "Its Eu has a moment of about 6 μB, which marks it as trivalent, or nearly so. The real trivalent ion has no moment in its ground state, since its orbital moment, which is left out here, cancels its spin. r²SCAN also puts its one empty majority-spin 4f level at or just above the Fermi level, which closes any real gap or makes it far too narrow.", "r²SCAN puts europium's filled 4f states too high, which often closes a gap, and then makes its magnetic order unreliable. In that functional the crystal's electrons nearly fill whole bands, so the real one may well be a semiconductor."]}, "run_times": {"this_property": ["HSE06 single point with band energies (10 atoms, 5×5×5 k-mesh, bands at 12 k-points, spin-polarised): 11 min on 32 vCPUs (Intel Xeon).", "PBEsol+U single point, 2 runs (10 atoms, 16 k-points, spin-polarised): 12 to 14 s each on 4 vCPUs (Intel Xeon).", "PBEsol+U search for the lowest filling of the orbitals (10 atoms, 16 k-points, spin-polarised, light settings): 2.8 min on 4 vCPUs (Intel Xeon).", "HSE06 single point with band energies (10 atoms, 5×5×5 k-mesh, bands at 12 k-points, spin-polarised): 1.9 min on 32 vCPUs (Intel Xeon).", "Together these used 7.3 vCPU-hours."]}}